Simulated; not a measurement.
{"formula": "RbBa2BiO", "space_group": "P4/mmm", "property": "refractive index and optical absorption", "method": {"name": "r²SCAN+rVV10 by independent particles, moved to HSE06's gap, without excitons, local fields, phonons or spin–orbit coupling", "program": "dft", "known_error": "In our test on PbTe, whose gap spin–orbit coupling nearly closes, this method falsely made it a solar cell of 28% efficiency."}, "notes": ["If p, d or f levels of Bi form a band edge, spin–orbit coupling mixes them, which can brighten a weak or forbidden transition, though not one that parity forbids, and can shrink the spread between polarisations.", "The onsets share the error of HSE06's gap. In our tests on 56 compounds of Tl, Pb or Bi, HSE06 without spin–orbit coupling missed the measured gap by 0.5 eV on average, and was usually too wide.", "The remaining notes are on the crystal's structure and ground state.", "Without spin–orbit coupling, the gap in r²SCAN+rVV10 of a compound of Pb, Bi or Po can be far wider than the real one, as it is in PbTe and Bi₂Te₃.", "With spin–orbit coupling a gap in r²SCAN+rVV10 is usually too narrow, so it needn't be nearer the real one than the gap without."], "caution": "Some of these results are doubtful; see the notes after them.", "structure": {"cell": {"a": 5.43, "c": 5.446}, "sites": [["Rb", "1a", 0, 0, 0], ["Ba", "2e", 0, 0.5, 0.5], ["Bi", "1c", 0.5, 0.5, 0], ["O", "1b", 0, 0, 0.5]], "relaxed_in": "r²SCAN+rVV10", "starting_structure": "a calculated one from the Alexandria database"}, "values": {"refractive_index_at_long_wavelengths": 2.91, "electronic_permittivity": 8.48, "refractive_index_at_589_nm": 3.24, "refractive_index_at_589_nm_by_polarisation": {"across c": 3.2, "along c": 3.34}, "birefringence_at_long_wavelengths": 0.509, "birefringence_at_589_nm": 0.138, "abbe_number": null, "onset_of_direct_absorption_at_1_per_μm_eV": 0.77, "onset_above_band_gap_eV": 0.25, "onset_of_direct_absorption_at_10_per_μm_eV": 1.9, "direct_absorption_at_589_nm_per_μm": 15, "efficiency_of_an_ideal_solar_cell_0.5_μm_thick_by_direct_absorption_percent": 13.3}, "ground_state": {"method": "r²SCAN+rVV10", "program": "dft", "energy_above_hull_meV_per_atom": 40, "magnetic_order": "none"}, "notes_on_the_results": {"notes": ["Spin–orbit coupling takes much of HSE06's gap, so this spectrum, which lacks it, may be far from the real one.", "Every transition is moved up by 0.19 eV, which makes the least direct gap 0.52 eV, as in HSE06. That is also its band gap.", "The transition across r²SCAN+rVV10's least direct gap, at Γ, is weak: its Kane energy 2|p|²/m is 0.10 eV, as a mean over polarisations (0.15 across c and 0.00 along c). That is summed over the 2 transitions within about 0.03 eV of the lowest. The first transition at that point whose mean Kane energy is 1 eV or more lies 0.23 eV higher.", "Some polarisation reaches 1 per μm at 0.75 eV, and at 1.22 eV all of them do, a spread of 0.47 eV. By axis, it is first reached at 1.22 eV across c and 0.75 eV along c.", "Up to 8 eV, the mean ε₂, smoothed by 0.1 eV, has peaks of 9.8 at 3.7 eV and 3.4 at 7.4 eV.", "Light of 589 nm lies above the direct gap, so the index there is the real part of a complex one, which we haven't tested and which can change fast with the wavelength. The mean index doesn't rise from 656 nm to 486, where it is 3.24 and 3.15, so it has no Abbe number.", "Sunlight (AM1.5G) offers 66.2 mA/cm² above the band gap of 0.52 eV, of which a film 500 nm thick on a mirror, with no reflection at its front, absorbs 56.6. With only the radiative loss of a perfect absorber with that gap, a film's efficiency would be 13.3%.", "Spin–orbit coupling, which is left out, leaves little or no band gap, and may move the onsets too. A solar cell's efficiency could be far from this one."]}, "run_times": {"this_property": ["HSE06 single point with band energies (5 atoms, 5×5×5 k-mesh, bands at 2 k-points): 16 s on 16 vCPUs (Intel Xeon).", "r²SCAN+rVV10 single point with independent-particle optics (5 atoms, 200 k-points, 100-point k-mesh for the optics, 64 bands, k·p interpolation between the k-points): 28 s on 4 vCPUs (Intel Xeon).", "r²SCAN+rVV10 single point with independent-particle optics (5 atoms, 200 k-points, 1 k-point for the optics, 18 empty bands): 15 s on 4 vCPUs (Intel Xeon).", "Together these used 7.1 vCPU-minutes."]}}